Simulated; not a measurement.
{"subject": "Segregation of Al in place of Ni to the Σ9 (221)[1-10] symmetric tilt boundary of NiAl (CsCl type)", "series": ["Guests in place of Ni at the Σ9 (221)[1-10] symmetric tilt boundary of NiAl (CsCl type), in which the guest changes", "Al in place of Ni at the grain boundaries of NiAl (CsCl type), in which the boundary changes"], "method": "Plane-wave PAW r²SCAN, at a cutoff of 480 eV, with no spin–orbit coupling, zero-point energy or entropy. The periodic cell has 168 sites and one guest for every 0.74 nm² of the boundary, 8.6 Å from its images. Its size is fixed, and its second boundary, whose atoms are held, is 13.9 Å away. The learned potential PET-MAD proposed forms at the boundary from 48 starts. r²SCAN relaxed 6 of those forms, mostly the likeliest to be lowest. The perfect crystal, in a cell of 128 sites, was searched likewise. A guest beside a vacancy wasn't tried, and a large one may lie lower there. Relaxations ran to 0.015 eV/Å, looser than the program's default, on 5 k-points with a Gaussian smearing of 0.25 eV. Each energy is a single point on 30 k-points, at a smearing of 0.15 eV, with a search for lower electronic states, extrapolated to no smearing. In those the program solves a few k-points and interpolates to the rest, which isn't its default, and the search's trials take a coarser mesh. The other cells' meshes are about as dense. The other methods are such single points on r²SCAN's lowest structures, scaled to their own volume of NiAl: PBEsol (360 eV, lengths × 0.9993) and RPBE (360 eV, lengths × 1.0186). Neighbours are an element's atoms up to 1.25 times as far as its nearest. A Bader charge is left out where the program warned that the basins are ill-defined. A segregation energy is a form's energy less that of the guest's lowest form in the perfect crystal, so a negative one means that the boundary binds it. Whether the guest would dissolve or precipitate isn't tested.", "known_errors": "In our tests on 6 cases in conducting compounds, twice the area moved the lowest segregation energy by 0.03 eV on average (3% of the mean size, and at most 0.05 eV), and the change in the work of separation by 0.02 eV on average (2% of the mean size, and at most 0.03 eV). Harder searches on other potentials found a form over 0.05 eV lower, in the bulk or at the boundary, in 1 of 20 random cases, and on the faces in 1 of 20. The wider cells were of NiAl, RuAl and TiN, the searches were in those, ZrN and TaN, and neither had a silicide or an antisite.", "lab_check": "Too few measurements could be compared to pass or fail our segregation energies in conducting compounds. Against the only one, a loosely measured free energy in NiAl, r²SCAN bound the guest too strongly, by 438% of the measured size.", "clean_boundary": {"method": "r²SCAN", "crystal": "CsCl type", "sigma": 9, "disorientation_deg": 38.94, "energy_J_m2": 1.198, "excess_volume_A": 0.5, "roomiest_hole_radius_A": 2.11, "roomiest_hole_radius_in_the_bulk_A": 1.6, "repeat_in_coincidence_cells": 1, "found_by": "A search of 5,180 trials on interatomic potentials, ranked by the learned PET-MAD, varied the grains' slide, the boundary's number of atoms and its repeat, at the crystal's composition. r²SCAN relaxed the lowest candidates, and this is the lowest of those that ended soundly, or the simplest that ties with it. Another form lies within 3% of its energy."}, "in_the_perfect_crystal": [{"form": "in place of Ni", "r²SCAN": {"site_without_the_guest": {"neighbours": "8 Al at a mean 2.48 Å and 6 Ni at a mean 2.86 Å", "Voronoi_volume_A3": 11.7}, "guest_to_neighbours_A": {"Al": [2.6, 2.6, 2.6, 2.6, 2.6, 2.6, 2.6, 2.6], "Ni": [2.8, 2.8, 2.8, 2.8, 2.8, 2.8]}, "guest_Voronoi_volume_A3": 12.7, "largest_move_of_the_host_A": 0.12, "guest_Bader_charge_e": 0.04}}], "at_the_boundary": [{"form": "in place of Ni, 1.4 Å from the plane (the tightest site)", "such_places_per_nm2": 4.06, "r²SCAN": {"site_without_the_guest": {"neighbours": "7 Al at a mean 2.55 Å and 5 Ni at a mean 2.57 Å", "Voronoi_volume_A3": 11.5}, "guest_to_neighbours_A": {"Ni": [2.32, 2.39, 2.49, 2.49, 2.75], "Al": [2.56, 2.56, 2.57, 2.71, 2.71, 2.8, 2.82]}, "guest_Voronoi_volume_A3": 12.1, "largest_move_of_the_host_A": 0.16, "segregation_energy_eV": -1.22}}, {"form": "in place of Ni, 1.3 Å from the plane", "such_places_per_nm2": 4.06, "r²SCAN": {"site_without_the_guest": {"neighbours": "7 Al at a mean 2.54 Å and 4 Ni at a mean 2.56 Å", "Voronoi_volume_A3": 12.0}, "guest_to_neighbours_A": {"Ni": [2.33, 2.42, 2.53, 2.53], "Al": [2.55, 2.59, 2.69, 2.7, 2.79, 2.79, 2.8]}, "guest_Voronoi_volume_A3": 13.1, "largest_move_of_the_host_A": 0.22, "segregation_energy_eV": -1.17}}, {"form": "in place of Ni, 1.4 Å from the plane", "such_places_per_nm2": 4.06, "r²SCAN": {"site_without_the_guest": {"neighbours": "8 Al at a mean 2.53 Å and 4 Ni at a mean 2.68 Å", "Voronoi_volume_A3": 11.9}, "guest_to_neighbours_A": {"Ni": [2.46, 2.46, 2.62, 2.85], "Al": [2.54, 2.56, 2.56, 2.69, 2.7, 2.7, 2.71, 2.76]}, "guest_Voronoi_volume_A3": 12.8, "largest_move_of_the_host_A": 0.2, "segregation_energy_eV": -0.7}}, {"form": "in place of Ni, 2.8 Å from the plane", "such_places_per_nm2": 4.06, "r²SCAN": {"site_without_the_guest": {"neighbours": "7 Al at a mean 2.47 Å and 5 Ni at a mean 2.72 Å", "Voronoi_volume_A3": 11.8}, "guest_to_neighbours_A": {"Ni": [2.32, 2.57, 2.71, 2.72, 2.86], "Al": [2.58, 2.63, 2.64, 2.64, 2.64, 2.66, 2.66]}, "guest_Voronoi_volume_A3": 13.0, "largest_move_of_the_host_A": 0.23, "segregation_energy_eV": -0.69}}, {"form": "in place of Ni, 2.7 Å from the plane", "such_places_per_nm2": 4.06, "r²SCAN": {"site_without_the_guest": {"neighbours": "7 Al at a mean 2.46 Å and 5 Ni at a mean 2.71 Å", "Voronoi_volume_A3": 11.7}, "guest_to_neighbours_A": {"Ni": [2.39, 2.63, 2.67, 2.7, 2.7], "Al": [2.58, 2.6, 2.61, 2.63, 2.63, 2.68, 2.68]}, "guest_Voronoi_volume_A3": 13.0, "largest_move_of_the_host_A": 0.21, "segregation_energy_eV": -0.65}}, {"form": "in place of Ni, 1.6 Å from the plane (the roomiest site)", "such_places_per_nm2": 4.06, "r²SCAN": {"site_without_the_guest": {"neighbours": "8 Al at a mean 2.54 Å and 5 Ni at a mean 2.81 Å", "Voronoi_volume_A3": 12.2}, "guest_to_neighbours_A": {"Ni": [2.44, 2.44, 2.59, 2.99, 2.99], "Al": [2.54, 2.56, 2.56, 2.63, 2.66, 2.67, 2.93, 2.94]}, "guest_Voronoi_volume_A3": 13.2, "largest_move_of_the_host_A": 0.18, "segregation_energy_eV": -0.62}}], "lowest_form": {"segregation_energy_eV": {"r²SCAN": -1.22, "PBEsol": -1.19, "RPBE": -1.12}, "agreement": "The methods agree on the sign. In r²SCAN, PBEsol and RPBE the boundary binds the guest. They span 0.10 eV, or 8% of the largest."}, "cohesion": {"method": "The cell is parted at a weak cut, though not the weakest, by 13 Å of vacuum, with a dipole correction, and relaxed. The change in the work of separation is the guest's energy on the faces less that in its lowest form at the boundary (Rice and Wang's measure), so a positive one strengthens it and a negative one embrittles it. This is ideal brittle parting, with no plasticity, and it matters only as far as the guest gathers there. r²SCAN relaxed 3 of the potential's forms on the faces.", "lab_check": "Too few measurements could be compared to pass or fail our changes to cohesion in conducting compounds. r²SCAN had the right sign for 0 of 2 guests that mechanical tests find to strengthen NiAl's boundaries, or for 2 of 2 with the guest left where the cut finds it. No other compound was checked.", "with_the_guest_in_its_lowest_form_on_or_just_under_either_face": {"form": "in place of Ni, 0.5 Å beyond the outermost plane of a face that ends in Ni", "r²SCAN": {"site_without_the_guest": {"neighbours": "4 Al at a mean 2.38 Å and 3 Ni at a mean 2.57 Å"}, "guest_off_that_site_A": 0.53, "guest_to_neighbours_A": {"Ni": [2.49, 2.49, 3.06], "Al": [2.63, 2.71, 2.71, 2.79]}, "largest_move_of_the_host_A": 0.11, "guest_Bader_charge_e": 0.82, "change_in_work_function_eV": 0.03, "segregation_energy_eV": -2.18}, "at_this_coverage": {"r²SCAN": {"J_m2": -0.21, "percent_of_the_clean_work": -5.1}}}, "with_the_guest_left_where_that_cut_finds_it": "That cut misses the guest, which stays 2.5 Å under a face."}, "structure": {"about": "The lowest form at the boundary, relaxed in r²SCAN, in Å, from the guest outwards. The boundary is normal to z.", "cell": [[6.075, 6.075, 0.0], [-6.075, 6.075, 0.0], [0.0, 0.0, 27.729]], "atoms": "Al 0.00 0.00 0.00; Ni 0.00 0.62 -2.24; Ni 0.00 -2.05 -1.24; Ni 1.97 1.52 -0.06; Ni -1.97 1.52 -0.06; Al -2.15 -0.49 1.30; Al 2.15 -0.49 1.30; Al 0.00 1.75 1.88; Al -2.11 -0.65 -1.56; Al 2.12 -0.65 -1.56; Ni 0.00 -0.54 2.69; Al 0.00 -2.49 1.28; Al 0.00 2.73 -0.73; Al 0.00 -1.36 -3.59; Al -2.03 1.98 -2.60; Al 2.03 1.98 -2.60; Al 2.04 -3.41 -0.72; Al -2.04 -3.41 -0.72; Ni 4.07 -0.01 0.07; Ni -4.07 -0.01 0.07; Ni 2.02 -2.26 2.80; Ni -2.02 -2.26 2.80; Al -2.01 0.32 3.79; Al 2.01 0.32 3.80; Al 2.00 3.65 1.23; Al -2.00 3.65 1.23; Ni 0.00 -4.49 -0.07; Ni -2.02 0.00 -4.03; Ni 2.03 0.00 -4.03; Ni -2.03 -2.67 -3.06; Ni 2.03 -2.67 -3.06; Ni 0.00 3.40 -3.08; Ni 0.00 1.71 4.26; Ni -2.01 3.95 -1.27; Ni 2.01 3.95 -1.27; Ni -4.07 0.67 -2.24; Ni 4.08 0.67 -2.25; Al -4.05 1.63 1.81; Al 4.05 1.63 1.81; Al 0.00 1.36 -4.56; Ni 0.00 3.87 2.82; Al 0.00 -4.06 -2.60; Ni -4.06 -0.59 2.87; Ni 4.06 -0.59 2.87; Al 0.00 -2.87 4.26; Al 0.00 -0.35 5.52; Al -4.06 -1.35 -3.58; Al 4.06 -1.35 -3.58; Al 0.00 5.45 -1.50; Al -2.02 3.19 4.26; Al 2.02 3.19 4.26; Al 0.00 5.62 1.26; Ni -2.03 -1.75 5.18; Ni 2.03 -1.75 5.18; Ni 0.00 -0.68 -5.96; Ni -2.02 2.69 -4.98; Ni 2.02 2.69 -4.98; Ni 0.00 -3.38 -4.98; Ni -4.04 1.72 4.25; Ni 4.05 1.72 4.25; Al -2.02 -2.04 -5.46; Al 2.03 -2.04 -5.46; Al -4.05 1.36 -4.55; Al 4.05 1.36 -4.55; Ni -2.02 1.11 6.04; Ni 2.02 1.11 6.04; Ni 0.00 4.35 5.18; Al -2.02 0.66 -6.43; Al 2.03 0.66 -6.43; Al 0.00 4.04 -5.47; Al -4.05 -0.33 5.52; Al 4.05 -0.33 5.52; Al 0.00 -5.72 3.80; Al 0.00 2.41 6.55; Ni -4.05 -0.68 -5.96; Ni 0.00 2.02 -6.95; Ni 4.06 -0.68 -5.96; Ni 0.00 -6.07 -4.03; Ni 0.00 -2.32 6.95; Al -2.03 -3.68 6.55; Al 2.03 -3.68 6.55; Al -2.02 -0.96 7.47; Al 2.03 -0.96 7.47; Ni 0.00 -4.96 6.05; Al 0.00 -2.70 -7.34; Ni 0.00 0.38 7.92; Ni -2.02 3.76 6.95; Ni 2.03 3.76 6.95; Ni -2.02 -1.41 -7.84; Ni 2.03 -1.41 -7.84; Ni -4.04 2.02 -6.94; Ni 4.05 2.02 -6.94; Al -2.02 3.38 -7.34; Al 2.03 3.38 -7.34; Al 0.00 0.04 -8.37; Al 0.00 -5.41 -6.42; Al -2.02 1.74 8.42; Al 2.03 1.74 8.42; Ni -4.04 0.38 7.92; Ni 4.05 0.38 7.92; Al 0.00 5.13 7.47; Ni -2.02 1.44 -8.71; Ni 2.03 1.44 -8.71; Ni 0.00 4.67 -7.84; Al -4.04 0.04 -8.37; Al 4.05 0.04 -8.37; Ni 0.00 3.09 8.91; Al 0.00 -4.34 8.42; Al 0.00 -1.65 9.35; Ni -2.02 -2.99 8.91; Ni 2.03 -2.99 8.91; Ni 0.00 -2.02 -9.64; Ni 0.00 -4.63 -8.71; Al 0.00 2.59 -9.63; Ni -2.02 -0.29 9.87; Ni 2.03 -0.29 9.87; Al -2.02 -0.64 -10.09; Al 2.03 -0.64 -10.09; Al -4.05 -1.65 9.35; Al 4.05 -1.65 9.35; Al 0.00 1.06 10.30; Al -2.02 -3.49 -9.63; Al 2.03 -3.49 -9.63; Ni -4.05 -2.02 -9.63; Ni 4.05 -2.02 -9.63; Ni 0.00 0.29 -11.02; Al -4.05 1.06 10.30; Al 4.05 1.06 10.30; Ni -2.02 2.38 10.81; Ni 2.03 2.38 10.81; Ni 0.00 -3.70 10.81; Ni -2.02 1.95 -11.09; Ni 2.03 1.95 -11.09; Ni 0.00 5.79 9.87; Al 0.00 5.43 -10.09; Al -2.02 -2.28 11.28; Al 2.03 -2.28 11.28; Ni 0.00 -0.93 11.66; Ni -4.05 0.29 -11.02; Ni 4.05 0.29 -11.02; Ni 0.00 -4.12 -11.09; Al 0.00 3.79 11.28; Al 0.00 -1.94 -12.06; Ni -4.05 -0.93 11.66; Ni 4.05 -0.93 11.66; Al -2.02 0.34 12.38; Al 2.03 0.34 12.38; Ni 0.00 1.81 12.60; Al -2.02 0.17 -12.61; Al 2.03 0.17 -12.61; Al 0.00 2.11 -12.65; Al -4.05 -1.94 -12.06; Al 4.05 -1.94 -12.06; Ni -4.05 1.81 12.60; Ni 4.05 1.81 12.60; Al -2.02 -3.96 -12.65; Al 2.03 -3.96 -12.65; Al 0.00 -2.96 13.15; Al 0.00 -5.74 12.38; Al -2.02 3.11 13.15; Al 2.03 3.11 13.15; Ni 0.00 -0.26 -13.76; Al 0.00 -5.90 -12.61; Ni -2.02 -1.86 13.80; Ni 2.03 -1.86 13.80; Ni -4.05 -0.26 -13.76; Ni 4.05 -0.26 -13.76; Ni 0.00 4.21 13.80"}, "run_times": ["relaxations with the learned potential PET-MAD, which propose the guest's sites, 3 runs (128 to 168 atoms): 72 to 319 s each on 16 vCPUs (AMD EPYC, Intel Xeon).", "r²SCAN relaxation, 10 runs (128 to 168 atoms): 86 to 274 s each on 8 vCPUs (AMD EPYC, Intel Xeon).", "r²SCAN single point, with a search for lower electronic states, in the DFT code, 5 runs (128 to 168 atoms): 30 to 78 s each on one H200.", "PBEsol stresses of the perfect crystal, for its lattice, in the DFT code (2 atoms): 5 s on 16 vCPUs (AMD EPYC).", "PBEsol single point, with a search for lower electronic states, in the DFT code, 6 runs (128 to 168 atoms): 20 to 27 s each on one H200.", "PBEsol single point, with a search for lower electronic states, in the DFT code (128 atoms): 56 s on 16 vCPUs (AMD EPYC).", "RPBE stresses of the perfect crystal, for its lattice, in the DFT code (2 atoms): 7 s on 16 vCPUs (AMD EPYC).", "RPBE single point, with a search for lower electronic states, in the DFT code, 5 runs (128 to 168 atoms): 18 to 32 s each on one H200.", "RPBE single point, with a search for lower electronic states, in the DFT code (128 atoms): 88 s on 16 vCPUs (AMD EPYC).", "r²SCAN single point, with a search for lower electronic states, in the DFT code, 7 runs (168 atoms): 582 to 1,394 s each on 16 vCPUs (AMD EPYC, Intel Xeon).", "r²SCAN relaxation, 3 runs (168 atoms): 13 to 17 s each on one H200.", "r²SCAN relaxation, 2 runs (168 atoms): 214 to 286 s each on 16 vCPUs (AMD EPYC).", "r²SCAN single point, with a search for lower electronic states, in the DFT code (168 atoms): 75 s on one H100.", "RPBE single point, with a search for lower electronic states, in the DFT code (168 atoms): 28 s on one H100."]}